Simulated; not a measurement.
{"formula": "K4HCl3", "space_group": "Cmmm", "property": "electric field gradients and quadrupole couplings", "method": {"name": "r²SCAN+rVV10", "program": "dft", "known_error": "In our tests on 74 crystals, 83 quadrupole couplings of various elements lay typically 10% from the measured ones, and within 25% four times in five, though small ones can be far off."}, "notes": ["The gradients are for atoms at rest. Vzz is the tensor's principal value of largest size. A coupling is the size of eQVzz/h, for the isotope's tabulated quadrupole moment Q (Stone, IAEA, INDC(NDS)-0833, 2021). A site's number counts its element's sites in the structure's order.", "Our tests had no ²H.", "The remaining notes are on the crystal's structure and ground state.", "The gap in r²SCAN+rVV10 is typically 20 to 30% too narrow, by our tests."], "caution": "Some of these results are doubtful; see the notes after them.", "values": {"sites": {"K1": {"Vzz_1e21_V_per_m2": -0.5, "asymmetry": 0.07, "isotope": "39K", "quadrupole_coupling_size_MHz": 0.723, "highest_NQR_line_MHz": 0.362}, "K2": {"Vzz_1e21_V_per_m2": 0.48, "asymmetry": 0.1, "isotope": "39K", "quadrupole_coupling_size_MHz": 0.703, "highest_NQR_line_MHz": 0.352}, "H": {"Vzz_1e21_V_per_m2": -0.007, "asymmetry": 0.24, "isotope": "2H", "quadrupole_coupling_size_MHz": 0.0005, "highest_NQR_line_MHz": 0.0004}, "Cl1": {"Vzz_1e21_V_per_m2": -0.42, "asymmetry": 0.95, "Vzz_axis": "along c", "isotope": "35Cl", "quadrupole_coupling_size_MHz": 0.827, "highest_NQR_line_MHz": 0.471}, "Cl2": {"Vzz_1e21_V_per_m2": 0.52, "asymmetry": 0.91, "Vzz_axis": "at 43° to its shortest bond (to K)", "isotope": "35Cl", "quadrupole_coupling_size_MHz": 1.03, "highest_NQR_line_MHz": 0.58}}}, "structure": {"cell": {"a": 8.683, "b": 12.26, "c": 4.333}, "sites": [["K", "4g", 0.2624, 0, 0], ["K", "4j", 0, 0.2572, 0.5], ["H", "2c", 0.5, 0, 0.5], ["Cl", "2d", 0, 0, 0.5], ["Cl", "4e", 0.25, 0.25, 0]], "relaxed_in": "r²SCAN+rVV10", "starting_structure": "a calculated one from the Alexandria database"}, "ground_state": {"method": "r²SCAN+rVV10", "program": "dft", "energy_above_hull_meV_per_atom": 15, "magnetic_order": "none"}, "notes_on_the_results": {"notes": ["By Löwdin's projections, Cl1's p orbital along the axis of Vzz holds 1.94 electrons, and the two across it 1.93 each on average; Cl2's p orbital along the axis of Vzz holds 1.94 electrons, and the two across it 1.94 each on average. These counts move charge from anions to cations, so they compare only between sites with like neighbours, and to about 0.03 electron. In our tests an imbalance of under 0.2 electron followed the gradient poorly.", "Where the asymmetry is near 1, Vzz's sign and axis say little."]}, "run_times": {"this_property": ["r²SCAN+rVV10 single point with electric field gradients (8 atoms, 180 k-points): 16 s on 4 vCPUs (Intel Xeon).", "r²SCAN+rVV10 single point (8 atoms, 180 k-points): 21 s on 4 vCPUs (Intel Xeon).", "Together these used 2.5 vCPU-minutes."]}}